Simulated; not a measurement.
{"formula": "NaCo2F5", "space_group": "Cmcm", "property": "band gap and magnetic moments under pressure", "method": {"name": "r²SCAN+U (U = 2.3 eV on Co), from cells of slightly less and more volume with the shape and atoms relaxed, at 0 K", "program": "dft", "known_error": "In our tests of r²SCAN on nine mostly stiff crystals without moments, the gap's dE/d ln V was on average 1.0 eV from the measured one and its dE/dP 7 meV per GPa, though a soft crystal's error per GPa can be many times that, and those tests say nothing of a magnet's slopes."}, "notes": ["The remaining notes are on the crystal's structure and ground state.", "In our tests on five chlorides and bromides, the gap in r²SCAN with a U was up to 1.5 eV too narrow. We have tested no fluoride, whose gap may be several eV too narrow.", "r²SCAN+U can choose the wrong magnetic order, or give one to a crystal that really has none."], "caution": "Some of these results are doubtful; see the notes after them.", "structure": {"cell": {"a": 3.871, "b": 10.695, "c": 9.899}, "sites": [["Na", "4c", 0, 0.0893, 0.25], ["Co", "8f", 0, 0.3622, 0.0589], ["F", "4c", 0, 0.2972, 0.25], ["F", "8f", 0, 0.1701, 0.5086], ["F", "8f", 0, 0.4595, 0.6206]], "relaxed_in": "r²SCAN+U (U = 2.3 eV on Co)", "starting_structure": "a calculated one from the Alexandria database"}, "values": {"gap_slope_with_pressure_meV_per_GPa": null, "gap_slope_with_log_volume_eV": null, "least_direct_gap_slope_with_log_volume_eV": null, "log_moment_slope_with_log_volume": 0.05, "hydrostatic_bulk_modulus_GPa": 73.6}, "ground_state": {"method": "r²SCAN+U", "program": "dft", "energy_above_hull_meV_per_atom": 48, "band_gap_eV": 4.12, "magnetic_order": "antiferromagnetic"}, "notes_on_the_results": {"notes": ["With 2% less and more volume (steps of 0.02 in ln V), and the shape and atoms relaxed, in the same magnetic order, the pressure changes by +1.52 and −1.43 GPa, which is a bulk modulus of 73.6 GPa. Each 1% of volume changes a by 0.18%, b by 0.49% and c by 0.32%.", "The r²SCAN+U gap changes by −9 meV when squeezed and by −15 meV when stretched. Those make no single slope. The squeezed side alone gives a dE/d ln V of 0.44 eV and the stretched side −0.75, and neither counts as a result.", "The least direct gap changes by +3 meV when squeezed and by −12 meV when stretched. Those make no single slope. The squeezed side alone gives a dE/d ln V of −0.15 eV and the stretched side −0.62, and neither counts as a result.", "The integral of the spin density's size, which is 0.73 μB per atom, changes by −0.09% when squeezed and by +0.09% when stretched, so d ln m/d ln V is 0.05."]}, "run_times": {"this_property": ["r²SCAN+U relaxation in a fixed cell, 11 runs (32 atoms, 96 k-points, spin-polarised): from 69 s (2 steps) to 3.3 min (3 steps) on 16 vCPUs (Intel Xeon), summing to 23 min.", "r²SCAN+U single point with band energies, 3 runs (32 atoms, 96 k-points, spin-polarised): from 71 s to 1.7 min (both of those: bands at 88 k-points) on 16 vCPUs (Intel Xeon), summing to 4.2 min.", "Together these used 7.2 vCPU-hours."]}}